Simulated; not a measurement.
{"formula": "PdGeS3", "space_group": "C2/m", "property": "infrared spectrum", "method": {"name": "r²SCAN+rVV10, from the harmonic vibrations at Γ and the Born charges, with the response to a field in r²SCAN", "program": "dft", "known_error": "In our tests of r²SCAN on 200 measured infrared and Raman lines of 41 crystals, half of the frequencies were within 1.6% and nine in ten within 7%, soft ones worst, but no intensity was compared with a measurement."}, "notes": ["By symmetry, the optical modes are 10Ag + 5Bg, seen in Raman spectra alone; and 4Au + 8Bu, seen in infrared spectra alone.", "The lines are at their harmonic, transverse frequencies. Stability away from Γ wasn't calculated. Intensities are areas, averaged over directions and for a mole of the formula as it's written. A relative one has the largest as 100, and is null where symmetry forbids the line. Brackets give the direction of the field that is absorbed. Only the main shares of the kinetic energy are given. A line with no motion named may still stretch bonds.", "The remaining notes are on the crystal's structure and ground state.", "The gap in r²SCAN+rVV10 is typically 20 to 30% too narrow, by our tests."], "structure": {"cell": {"a": 14.185, "b": 3.462, "c": 9.102, "beta": 106.76}, "sites": [["Pd", "4i", 0.1137, 0, 0.4724], ["Ge", "4i", 0.4145, 0, 0.1917], ["S", "4i", 0.1289, 0, 0.9679], ["S", "4i", 0.3227, 0, 0.3543], ["S", "4i", 0.4221, 0, 0.7073]], "relaxed_in": "r²SCAN+rVV10", "starting_structure": "a calculated one from the Materials Project"}, "values": {"infrared_active_lines": 12, "strongest_line_cm-1": 336, "its_intensity_km_per_mol": 314, "total_intensity_km_per_mol": 759, "highest_polar_longitudinal_frequency_cm-1": 428, "lines": [{"frequency_cm-1": 51, "symmetry": "Ag", "relative_intensity": null, "raman_active": true, "kinetic_energy": "Ge 49%, S 41%"}, {"frequency_cm-1": 54, "symmetry": "Ag", "relative_intensity": null, "raman_active": true, "kinetic_energy": "S 48%, Pd 45%"}, {"frequency_cm-1": 59, "symmetry": "Bg", "relative_intensity": null, "raman_active": true, "kinetic_energy": "Pd 67%, S 32%"}, {"frequency_cm-1": 71, "symmetry": "Ag", "relative_intensity": null, "raman_active": true, "kinetic_energy": "Pd 67%, Ge 17%, S 16%"}, {"frequency_cm-1": 88, "symmetry": "Bg", "relative_intensity": null, "raman_active": true, "kinetic_energy": "Ge 72%, S 27%"}, {"frequency_cm-1": 99, "symmetry": "Au (∥ b)", "relative_intensity": 0, "raman_active": false, "kinetic_energy": "Ge 45%, Pd 30%, S 25%"}, {"frequency_cm-1": 109, "symmetry": "Bu (⊥ b)", "relative_intensity": 0, "raman_active": false, "kinetic_energy": "S 51%, Pd 41%"}, {"frequency_cm-1": 134, "symmetry": "Ag", "relative_intensity": null, "raman_active": true, "kinetic_energy": "Ge 41%, S 32%, Pd 28%"}, {"frequency_cm-1": 137, "symmetry": "Bu (⊥ b)", "relative_intensity": 2, "raman_active": false, "kinetic_energy": "S 36%, Ge 35%, Pd 29%"}, {"frequency_cm-1": 147, "symmetry": "Bu (⊥ b)", "relative_intensity": 3, "raman_active": false, "kinetic_energy": "S 57%, Ge 26%, Pd 17%"}, {"frequency_cm-1": 155, "symmetry": "Ag", "relative_intensity": null, "raman_active": true, "kinetic_energy": "S 82%"}, {"frequency_cm-1": 281, "symmetry": "Bu (⊥ b)", "relative_intensity": 2, "raman_active": false, "kinetic_energy": "S 76%, Pd 24%", "motion": "stretches Pd–S"}, {"frequency_cm-1": 288, "symmetry": "Au (∥ b)", "relative_intensity": 0, "raman_active": false, "kinetic_energy": "S 100%", "motion": "stretches Pd–S"}, {"frequency_cm-1": 289, "symmetry": "Ag", "relative_intensity": null, "raman_active": true, "kinetic_energy": "S 56%, Pd 31%", "motion": "stretches Pd–S"}, {"frequency_cm-1": 291, "symmetry": "Bg", "relative_intensity": null, "raman_active": true, "kinetic_energy": "S 98%", "motion": "stretches Pd–S"}, {"frequency_cm-1": 307, "symmetry": "Bu (⊥ b)", "relative_intensity": 4, "raman_active": false, "kinetic_energy": "S 88%", "motion": "stretches Pd–S"}, {"frequency_cm-1": 309, "symmetry": "Ag", "relative_intensity": null, "raman_active": true, "kinetic_energy": "S 94%"}, {"frequency_cm-1": 336, "symmetry": "Au (∥ b)", "relative_intensity": 100, "raman_active": false, "kinetic_energy": "S 65%, Pd 26%", "motion": "stretches Pd–S"}, {"frequency_cm-1": 337, "symmetry": "Bg", "relative_intensity": null, "raman_active": true, "kinetic_energy": "S 68%, Pd 31%", "motion": "stretches Pd–S"}, {"frequency_cm-1": 352, "symmetry": "Bu (⊥ b)", "relative_intensity": 7, "raman_active": false, "kinetic_energy": "S 90%", "motion": "stretches Ge–S and Pd–S"}, {"frequency_cm-1": 366, "symmetry": "Bg", "relative_intensity": null, "raman_active": true, "kinetic_energy": "S 74%, Ge 26%", "motion": "stretches Ge–S"}, {"frequency_cm-1": 367, "symmetry": "Au (∥ b)", "relative_intensity": 50, "raman_active": false, "kinetic_energy": "S 75%, Ge 20%", "motion": "stretches Ge–S"}, {"frequency_cm-1": 373, "symmetry": "Ag", "relative_intensity": null, "raman_active": true, "kinetic_energy": "S 96%", "motion": "stretches Ge–S"}, {"frequency_cm-1": 379, "symmetry": "Ag", "relative_intensity": null, "raman_active": true, "kinetic_energy": "S 71%, Ge 27%", "motion": "stretches Ge–S"}, {"frequency_cm-1": 406, "symmetry": "Bu (⊥ b)", "relative_intensity": 51, "raman_active": false, "kinetic_energy": "S 63%, Ge 37%", "motion": "stretches Ge–S"}, {"frequency_cm-1": 420, "symmetry": "Bu (⊥ b)", "relative_intensity": 23, "raman_active": false, "kinetic_energy": "S 70%, Ge 30%", "motion": "stretches Ge–S"}, {"frequency_cm-1": 429, "symmetry": "Ag", "relative_intensity": null, "raman_active": true, "kinetic_energy": "S 64%, Ge 36%", "motion": "stretches Ge–S"}]}, "ground_state": {"method": "r²SCAN+rVV10", "program": "dft", "energy_above_hull_meV_per_atom": 0, "magnetic_order": "none"}, "notes_on_the_results": {"notes": ["The Born charges, as means over directions and each element's atoms, are 0.78 for Pd, 2.53 for Ge and −1.10 for S."]}, "run_times": {"this_property": ["r²SCAN+rVV10 finite-difference Γ-point phonons with their ground state (10 atoms, 81 k-points): 3.6 min on 16 vCPUs (AMD EPYC).", "r²SCAN DFPT permittivity and Born charges with their ground state (10 atoms, 81 k-points, 160-point k-mesh for the field's response in a reduced basis): 2.7 min on 16 vCPUs (Intel Xeon).", "Together these used 1.7 vCPU-hours."]}}